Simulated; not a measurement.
{"formula": "CdSnAsP", "space_group": "R3m", "property": "surface energy and work function", "of": {"face": "(1 0 -1 1)", "terminations": ["As, with Sn at 1.40 Å beneath it as cut", "Cd, with P at 1.30 Å beneath it as cut"]}, "method": {"name": "r²SCAN+rVV10 on a slab", "program": "dft", "known_error": "In our r²SCAN tests, work functions were 0.2 eV too low on average and up to 0.7 (37 faces of 16 crystals), and five elements' mean surface energies within 21% of measurement; compounds' are untested."}, "notes": ["The surface stress is rough: in our test on one face of a metal, it went from 0.8 to 1.9 N/m with the mesh and the thickness.", "The cut breaks 3.4 Cd–As (2.76 Å), 3.4 Cd–P (2.51 Å) and 3.4 Sn–As (2.69 Å) bonds per nm², for the two new faces together.", "The slab's two sides differ, so its energy and stress are their means, and any pair of numbers is in the order of the terminations.", "The slab is bare and stoichiometric. A learned potential (PET-OMat) chose its cut and starting positions, from which r²SCAN+rVV10 relaxed it, with its middle held. A reconstruction may have been missed, and no other thickness was tried.", "The values leave out spin–orbit coupling."], "caution": "Some of these results are doubtful; see the notes after them.", "values": {"mean_surface_energy_J_per_m2": 0.9, "work_function_eV": [5.45, 4.63], "mean_tensile_surface_stress_averaged_over_directions_N_per_m": 1.4, "outer_atoms_move_out_from_slab_middle_A": [{"As": {"least": -0.41, "greatest": 0.09}}, {"Cd": -0.89}]}, "structure": {"cell": {"a": 4.238, "c": 20.658}, "sites": [["Cd", "3a", 0, 0, 0], ["Sn", "3a", 0, 0, 0.4784], ["As", "3a", 0, 0, 0.8662], ["P", "3a", 0, 0, 0.3597]], "relaxed_in": "r²SCAN+rVV10", "starting_structure": "a calculated one from the Alexandria database", "slab": {"atoms": 32, "thickness_A": 14.5, "surface_cell": {"a": 4.24, "b": 13.99, "gamma": 90.0}}}, "ground_state": {"method": "r²SCAN+rVV10", "program": "dft", "energy_above_hull_meV_per_atom": 48, "magnetic_order": "none"}, "notes_on_the_results": {"notes": ["Relaxing forms new As–P bonds of 2.33 Å, and doubles the face's cell.", "It moves As atoms by up to 1.4 Å, so the values are of a face that has rearranged, and may no longer end as it was cut.", "Another cut of this face gives 0.85 J/m², as the mean of its two sides.", "Another cut of this face gives 0.89 J/m², as the mean of its two sides.", "The remaining notes are on the crystal's structure and ground state.", "Another structure of this formula, one from OQMD in space group Cc, lies 46 meV per atom below the crystal.", "The ground state's bands, in r²SCAN+rVV10, touch or overlap only slightly, and that functional can close a real gap."]}, "run_times": {"this_property": ["The learned potential PET-OMat, first guess at the structure, which DFT may not use (4 atoms): 9 s on 4 vCPUs (AMD EPYC).", "The learned potential PET-OMat, screening and relaxations of candidate slabs, 3 runs (at most 112 atoms): from 47 s (1 face) to 3.1 min (12 faces) on 16 vCPUs, summing to 5.0 min.", "r²SCAN+rVV10 relaxation in a fixed cell, 6 runs (cell with vacuum): from 10 s (8 atoms, 81 k-points, 5 steps) to 3.4 min (40 atoms, 25 k-points, 10 steps) on 16 vCPUs, summing to 10 min.", "r²SCAN+rVV10 single point, 3 runs: from 19 s (8 atoms, 169 k-points, cell with vacuum) to 89 s (4 atoms, 1,976 k-points) on 4 vCPUs (AMD EPYC), summing to 2.6 min.", "r²SCAN+rVV10 single point, 8 runs: from 35 s (8 atoms, 936 k-points) to 2.6 min (40 atoms, 56 k-points, cell with vacuum) on 16 vCPUs (AMD EPYC), summing to 11 min.", "Together these used 7.0 vCPU-hours.", "These runs were for 6 cuts of its faces together."]}}